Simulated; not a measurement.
{"film": "amorphous In–Sn–Zn oxide (In:Sn:Zn = 3:1:2)", "defect": "one added H", "series": "Added H atoms in amorphous In–Sn–Zn oxide (In:Sn:Zn = 3:1:2), from site to site", "method": "Plane-wave PAW DFT in our DFT code, at the one k-point (¼, ¼, ¼) and at the film's own fixed lattice. r²SCAN found the structures, with the middle of a smooth cutoff at 330 eV in the searches and then at 540 eV. HSE06, DD-PBE0 and HISS are single points at those structures, at 510 eV. DD-PBE0 has 1/ε∞ = 0.251 of exact exchange, by the film's calculated ε∞, and HISS is a double range-separated hybrid. An even number of electrons was relaxed without spin, and then tested for a lower magnetic state in r²SCAN, but in the hybrids only at saddles with a narrow gap. \"HSE06, relaxed\" is no single point, but has each structure converged again in HSE06. At each charge DFT relaxed starting structures about the site, and for a full shell that stayed there a learned potential proposed more. The lowest form at the site was taken, which needn't be the lowest in the cell. Where hops were searched, it then settled, step by step, into any lower minimum that it reaches with its electrons kept, either over less than 0.2 eV or, if that minimum is no hop away, by a way no higher than its lowest hop. Values are for the settled form unless they say otherwise. H was searched throughout one sphere, of radius 3.5 Å about an O, so its forms lie at different places. At +1 it's a hydroxyl. At −1 it was searched as H⁻ on metal, and separately as a hydroxyl beside two electrons that metals trap within 4.2 Å of the H, and a level takes the lower of those in each method unless it says otherwise. That second search mostly began by drawing two metals together as the O between them made way, or by making room for a lone pair on any Sn, Sb or Ge. It had no learned potential, hops or settling, so how fast its form arises is unknown, and charge 0 wasn't started from it. A formation energy has the Fermi level at the conduction edge, counts O from ½O₂ and H from ½H₂ at rest, and has Kumagai and Oba's correction for a charge's images. A level (q/q′) is the Fermi level at which those charges tie. Levels are counted from the same method's conduction edge in the perfect cell, with its atoms at rest, so a negative one is in the gap and a positive one in the band. That edge is at Γ, from a 2×2×2 mesh. Electrons that spread over more than a quarter of the atoms are the band's, and give no value. Atoms' shares and charges, lengths and harmonic wavenumbers are r²SCAN's. A free energy adds the ideal gas and three modes for each atom that comes or goes, and no other change in the film's vibrations or edges. To see whether the glass itself had relaxed, each full shell's form was undone, with any missing O put back in the best of up to 25 holes. A form one hop away wasn't, and may include such a gain. It's the end of one of the lowest few hops, and others may end lower. A metal counts as bonded to O and to H within 2.65 and 2.45 Å for In, 2.6 and 2.35 Å for Sn and 2.5 and 2.25 Å for Zn. A bond to O is broken or made if it passes that by 0.15 Å on both sides. Coordinates are in Å from the O, the vacant site, the H or the middle of two H.", "film's_making": "The film is modelled by 6 cubic and periodic cells of 145 atoms, with no surface and no hydrogen of their own. They're fully oxidised (In at +3, Sn at +4, Zn at +2), so no cation dopes them, and they have no carriers. A learned potential cooled each from a melt, at 30 K/ps from 1,900 to 700 K, at no pressure. Its cations began mixed at random, and cells so small can't show whether they would separate. r²SCAN relaxed the cells to zero pressure, though a cube keeps a shear stress, mostly of 1 to 2 GPa, and aged them: it put a vacancy (neutral, and +2) or a proton at each O, or a hydride beside each metal atom, relaxed, undid that and relaxed again, and kept forms that were over 0.04 eV lower with no O–O or metal–metal bond. A wider search can still find lower ones. A sputtered or ALD film isn't made so, and its structure may differ.", "known_errors": "A random sample of defects was repeated, across some tens of amorphous oxides of In or Sn with various other cations. At the same structures, 34 r²SCAN levels differed in VASP by 0.03 eV, and 70 formation energies by 0.05 (root mean squares; 2 and 4% of the gap). From each method's conduction edge, 136 levels lay on average 0.53 eV higher in r²SCAN than in the RPA with G₀W₀'s edge, and 0.38 higher in HSE06 (20 and 14% of G₀W₀'s gap). DD-PBE0's and HISS's differed from the RPA's by 2 and 4% of it (root mean squares), though their gaps are 19 and 23% wider. None of those was a one-electron level, or that of a hydroxyl's own search. At 16 sites in ten oxides with other cations than In, Ga and Zn, about 50% more starts were added to r²SCAN's search for a hydroxyl at −1. Fourteen kept their energy within 0.05 eV. One came out 0.09 eV higher, and one 0.74 lower, which lowers its level by about a third of r²SCAN's gap. The following tests are of the same methods in amorphous In–Ga–Zn oxides. At 34 sites r²SCAN's search was repeated with twice the effort and another seed. Of their 60 forms, 49 kept their energy within 0.05 eV. Seven came out lower, by up to 0.4 eV (about 30% of r²SCAN's gap), and four higher, by up to 0.75. Forms in five compositions were relaxed again in cells eight times as large, in r²SCAN at the lower cutoff and with no new search. Some bare vacancies then gave their electrons to the band, and fell by 0.4 to 1.5 eV (30% of r²SCAN's gap or more), so the small cell can hold forms that a film wouldn't. They were all three neutral ones whose filled level lay within 0.3 eV of the conduction edge, three of 13 from there to 0.7, and seven of nine at +1 within 0.6, but none of 13 deeper forms. With electrons kept at the defect, 39 levels moved by 0.05 eV (root mean square; 4% of that gap), and 81 formation energies by 0.06, but 20 others, in which more than five atoms move over 0.5 Å, by 0.18 (15%). Those tests were made before the hydroxyl was searched at −1. With about twice the starts its energy stayed within 0.05 eV at 17 of 24 sites, fell at six, by up to 0.3 eV (about 25% of r²SCAN's gap), and rose at one, by 0.4. A site then also starts from the whole cell's other minima, which lowered about one in eight, by a median of 0.3 eV and up to 1.2. Others may be missed by as much. In cells eight times as large, 20 forms with two electrons trapped beside one H were relaxed again too. Five of the nine whose filled level lay over r²SCAN's conduction edge or within 0.3 eV of it gave them to the band, but none of 11 deeper ones. With their electrons kept, their levels moved by 0.05 eV (root mean square; 3% of r²SCAN's gap). With the hydroxyl, 13 r²SCAN levels differed in VASP by 0.02 eV (2% of the gap), and 11 lay on average 0.57 eV over the RPA's, HSE06's 0.36 over, DD-PBE0's 0.04 under and HISS's 0.06 over (19, 12, 1 and 2% of G₀W₀'s gap). The correction for images puts its whole charge at the H, which by a model of two point charges lowers its level by about 0.02 eV.", "lab_check": "Nothing that this method gives for defects in this film has been checked against measurements. Against six measured amorphous oxides with Sn or Mg, HSE06's gaps were on average 31% too narrow, and HISS's and DD-PBE0's 12 and 15% off (root mean squares). What follows is of the same method in oxides of In, Ga and Zn alone. We found no measured thermodynamic level or formation energy of this defect in an amorphous film, so those and their trends with composition are unchecked. r²SCAN and HSE06 make H a shallow donor in crystalline ZnO, In₂O₃ and β-Ga₂O₃, as H or muonium is observed to be, while DD-PBE0 and HISS put its (+1/−1) level 0.3 eV under β-Ga₂O₃'s conduction edge. In dense amorphous InGaZnO₄ each method makes the lowest H⁺ stabler than the lowest H⁻ up to the conduction edge, in all eight cells, and in HSE06 no neutral atom was stable at any of 58 sites, as measured carriers and muons imply. A hydroxyl beside two trapped electrons, which was searched after that check, is stabler than the cell's lowest H⁺ at the edge in one of them in DD-PBE0 and HISS, and in none in r²SCAN or HSE06. With no bar set, H⁻'s filled level there (at the 50 or so sites where it stood out from the valence band) was on average 27% shallower in HSE06 than a measured state that grows with H but may be OH's, and 3 to 6% deeper in HISS and DD-PBE0. Five of hydrogen's harmonic wavenumbers in crystalline ZnO and In₂O₃ were 5.3% from measured ones in r²SCAN (root mean square, with the stretches' anharmonicity taken out), which just misses our bar of 5%. HSE06's gap of amorphous InGaZnO₄ is 21% under measured ones, and DD-PBE0's and HISS's are 8 to 9% over.", "cell": {"atoms": "In30 Sn10 Zn20 O85", "side_Å": 12.26, "film's_density_g/cm³": 6.55}, "site": "cell 1, site 123, an O that was chosen at random, apart from its cell's others", "cell's_gap_eV": {"r²SCAN": 1.01, "HSE06": 2.08, "DD-PBE0": 2.78, "HISS": 2.98, "HSE06, relaxed": 2.16}, "calculated_static_permittivity_in_the_correction": 14.7, "charges": [{"charge": "+1", "starting_structures": "56, of which 7 went to another place or bonding", "hydrogen_is": "a hydroxyl", "hydrogen": [{"nearest_O_Å": 0.991, "next_O_Å": 1.61, "between_those_O_Å": 2.58, "nearest_O's_metals": "In at 2.15 Å (6 O), In at 2.22 Å (5 O)", "Bader_charge_e": 0.61}], "from_the_chosen_site_Å": 2.84, "film's_change": {"furthest_move": "Zn by 0.39 Å", "bonds_made": "1 Zn–O"}, "atoms_within_3.5_Å_xyz": "H 0.00 0.00 0.00; O -0.55 0.78 0.27; O 1.09 -1.19 -0.04; O -1.71 -1.64 -0.88; In -0.45 0.58 2.47; In 2.55 0.48 0.26; In -2.60 0.39 -0.28; Sn 0.27 -2.00 -1.77; O 2.13 0.74 -1.69; O 1.63 1.02 2.17; In 1.06 -2.57 1.52; O -0.04 -0.51 -3.14; O -2.61 0.32 1.86; O 0.67 3.28 -0.19; In 1.03 2.42 -2.11; Zn -1.23 3.18 0.49", "H's_wavenumbers_cm⁻¹": [3152, 1079, 900], "formation_energy_eV": {"r²SCAN": -1.5, "HSE06": -1.35, "DD-PBE0": -1.04, "HISS": -0.95, "HSE06, relaxed": -1.31}, "of_which_the_images'_correction_in_r²SCAN_eV": 0.09, "to_add_for_a_free_energy_eV": {"for its H, against 0.05 bar of H₂": {"100 °C": 0.44, "250 °C": 0.56}}}, {"charge": "0", "searched_without": "any start from the hydroxyl beside trapped electrons, which with one electron may be a form too, and the lowest", "starting_structures": "2, of which 2 gave electrons to the conduction band", "no_form": "r²SCAN found none here, and the hybrids weren't tried."}, {"charge": "−1", "searched_as": "H⁻ on metal", "starting_structures": "45, of which 6 went to another place or bonding and 11 gave electrons to the conduction band", "hydrogen_is": "H on metal", "hydrogen": [{"nearest_O_Å": 2.492, "its_metals": "Zn at 1.58 Å (3 O), In at 1.96 Å (4 O)", "Bader_charge_e": -0.41}], "from_the_chosen_site_Å": 2.58, "film's_change": {"furthest_move": "O by 0.75 Å", "move_over_0.5_Å": "1 O", "bonds_broken": "1 Zn–O"}, "atoms_within_3.5_Å_xyz": "H 0.00 0.00 0.00; Zn 1.11 -1.10 0.28; In 0.45 1.62 -1.00; O -1.63 -1.69 -0.85; O 1.90 1.71 0.43; O -2.14 0.09 1.51; O -1.27 2.32 -0.06; O 1.57 -1.62 -1.68; O -0.17 0.66 -2.75; In -0.38 -1.46 -2.57; In -1.23 2.00 1.93; O 2.10 -1.05 1.99; O 0.33 0.99 2.94; O 0.74 -3.03 0.51; Sn -3.17 -0.49 -0.13", "H's_wavenumbers_cm⁻¹": [1712, 1023, 628], "highest_filled_Kohn–Sham_level_with_over_8%_on_H,_where_near_or_over_the_valence_edge_eV": {"r²SCAN": -0.71, "HSE06": -1.59, "DD-PBE0": -2.28, "HISS": -2.42, "HSE06, relaxed": -1.65}, "formation_energy_eV": {"r²SCAN": 1.54, "HSE06": 1.42, "DD-PBE0": 1.1, "HISS": 0.99, "HSE06, relaxed": 1.37}, "of_which_the_images'_correction_in_r²SCAN_eV": 0.1, "to_add_for_a_free_energy_eV": {"for its H, against 0.05 bar of H₂": {"100 °C": 0.32, "250 °C": 0.45}}}, {"charge": "−1", "searched_as": "a hydroxyl beside two trapped electrons", "starting_structures": "111, of which 81 gave electrons to the conduction band, 4 went to another place or bonding and 1 trapped their charge elsewhere in the film", "hydrogen_is": "a hydroxyl", "hydrogen": [{"nearest_O_Å": 0.997, "next_O_Å": 1.59, "between_those_O_Å": 2.57, "nearest_O's_metals": "In at 2.14 Å (6 O), Zn at 2.19 Å (4 O), In at 2.26 Å (6 O)", "Bader_charge_e": 0.63}], "trapped_electrons": {"of_the_highest_filled_level": "In with 4 O has 20% (and gains 0.58 e), In with 5 O has 15% (and gains 0.47 e)", "closest_of_those_metals": "In–In at 2.84 Å, against 3.32 in the perfect film"}, "from_the_chosen_site_Å": 2.77, "film's_change": {"furthest_move": "O by 2.20 Å", "move_over_0.5_Å": "4 O, 2 In and 1 Zn", "bonds_broken": "2 In–O and 2 Zn–O", "bonds_made": "1 In–O and 2 Zn–O"}, "atoms_within_3.5_Å_xyz": "H 0.00 0.00 0.00; O -0.65 0.67 0.37; O 0.97 -1.24 -0.24; O -1.81 -1.70 -0.89; In -0.44 0.36 2.59; In -2.65 0.22 -0.24; In 2.72 0.29 -0.55; Sn 0.17 -2.08 -1.90; O 1.47 1.15 2.33; In 1.02 2.03 -2.02; In 0.89 -2.63 1.31; Zn -1.24 2.76 0.58; O -0.03 -0.48 -3.14; O 0.49 3.22 -0.15; O -2.65 0.07 1.91; O 1.17 -1.36 2.91; Zn 1.65 2.76 1.35", "H's_wavenumbers_cm⁻¹": [3022, 1085, 884], "trapped_electrons'_Kohn–Sham_level_eV": {"r²SCAN": -0.04, "HSE06": -0.56, "DD-PBE0": -1.21, "HISS": -1.03, "HSE06, relaxed": -0.72}, "formation_energy_eV": {"r²SCAN": 1.09, "HSE06": 0.97, "DD-PBE0": 0.67, "HISS": 0.82, "HSE06, relaxed": 0.91}, "of_which_the_images'_correction_in_r²SCAN_eV": 0.09, "relaxed_at_+1,_in_r²SCAN_at_the_lower_cutoff": {"over_the_form_given_at_+1_eV": 1.91, "film's_furthest_atom_from_its_first_place_Å": 2.0}}], "level_(+1/−1)_from_the_conduction_edge_eV": {"r²SCAN": 1.3, "HSE06": 1.16, "DD-PBE0": 0.85, "HISS": 0.88, "HSE06, relaxed": 1.11}, "that_level_with_each_form_at_−1_eV": {"searched as H⁻ on metal": {"r²SCAN": 1.52, "HSE06": 1.38, "DD-PBE0": 1.07, "HISS": 0.97, "HSE06, relaxed": 1.34}, "searched as a hydroxyl beside two trapped electrons": {"r²SCAN": 1.3, "HSE06": 1.16, "DD-PBE0": 0.85, "HISS": 0.88, "HSE06, relaxed": 1.11}}, "stable_charge_at_the_conduction_edge,_before_any_hop": {"r²SCAN": "+1", "HSE06": "+1", "DD-PBE0": "+1", "HISS": "+1", "HSE06, relaxed": "+1"}, "those_methods_agree_on_it": true, "notes": ["In the second form at −1, in r²SCAN, the highest filled level lies over the conduction edge or within 0.3 eV of it, so in a larger cell the band may take its electrons.", "In the second form at −1, a start whose charge was trapped further off, and so doesn't count as this defect's, lay 0.2 eV lower in the search.", "In the second form at −1, the film doesn't go back once the defect is undone, but in r²SCAN stays 1.74 eV over where it began."], "note_on_the_runs": "A run of rough relaxations has up to four, with the time of all and the steps of the longest.", "run_times": ["rough r²SCAN relaxations of a search, in our DFT code, 63 runs (145 to 146 atoms): 50 to 1,363 s each on 4 vCPUs (AMD EPYC, Intel Xeon).", "relaxations with a learned potential, and not DFT, 2 runs (146 atoms): 5 to 6 s each on one shared H100.", "r²SCAN relaxation and single point, in our DFT code, 5 runs (145 to 146 atoms): 145 to 334 s each on 8 vCPUs (AMD EPYC, Intel Xeon).", "single points in HSE06, DD-PBE0, HISS, with the search for lower states, in our DFT code, 4 runs (145 to 146 atoms): 36 to 69 s each on one H100.", "HSE06 relaxation and single point, in our DFT code, 4 runs (145 to 146 atoms): 22 to 34 s each on one H100.", "r²SCAN force constants by finite differences, in our DFT code, 3 runs (146 atoms): 234 to 575 s each on 8 vCPUs (Intel Xeon).", "the molecule H₂ in each method, in our DFT code (2 atoms): 128 s on 8 vCPUs (AMD EPYC).", "single points in r²SCAN, HSE06, DD-PBE0, HISS, with the search for lower states, in our DFT code (145 atoms): 95 s on one H100.", "single points in HSE06, with the search for lower states, in our DFT code (145 atoms): 32 s on one H100."]}